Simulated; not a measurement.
{"property": "hyperfine couplings of a paramagnetic defect, as ESR and ENDOR would see them", "host": "polar orthorhombic HfO₂", "formula": "HfO2", "defect": "Mg on a site of Hf next to a vacancy of O", "symbol": "Mg_Hf–v_O", "charge": 1, "spin_S": "1/2", "lies_on": "site 1 of O's 2 kinds (3 Hf at a mean 2.10 Å in the crystal)", "method": "Every coupling is calculated by DFT, and not measured, in the plane-wave PAW program VASP 6.6.1 (a patched build), with the tensors as in Szász, Hornos, Marsman and Gali (Phys. Rev. B 88, 075202). Each is under its method's name: the screened hybrid HSE06; DD-PBE0, an unscreened hybrid with a share of 1/ε∞ = 0.212 of exact exchange (with ε∞ from r²SCAN in our DFT code); the meta-GGA r²SCAN; or the GGA PBEsol. With less exact exchange a trapped carrier tends to spread further. The cell has 144 sites, on r²SCAN's lattice from our DFT code, with the Γ point alone, a cutoff of 405 eV and the PAW files Hf_sv, Mg_pv and O. The starting structure and the spin came from an earlier search over sites, shapes and spins, in r²SCAN and HSE06 in our DFT code. HSE06 relaxed it at that spin, aiming at forces under 0.05 eV/Å. Each method was then made self-consistent at that one structure and spin, from HSE06's orbitals. The contact term includes VASP's perturbative term for the core's polarisation at O, which VASP finds with a GGA's potential in every method. It leaves out the frozen core's polarisation at Hf and Mg. No quadrupole coupling is given for Hf, as the field gradient there depends too much on the PAW file or on spin–orbit coupling. The calculation is scalar-relativistic, with no spin–orbit coupling, and so has no g shift and no orbital term. It has no vibrations either. Nuclear spins, moments and abundances are from EasySpin's table, after Stone (IAEA INDC(NDS)-0658 and 0650).", "lab_check": "For nuclei other than transition-metal guests' own, the method passed its check against 73 measured couplings of 45 centres: HSE06's median error in a coupling's size was 7%, with 65 within 30%. DD-PBE0's was 7%, r²SCAN's 10% and PBEsol's 19%. HSE06's median error in 16 measured quadrupole couplings' sizes was 8%, and 58 of 71 centres had the point group of their source's model. Signs weren't checked, and many of the measured values were read from abstracts or from others' tables. Another 8 measured centres have no finished calculation.", "known_error": "In tests in HSE06 on a few centres, the largest coupling of the atom with the most spin changed by up to 7% in a cell twice as large (5 centres, in SiC, AlN, Si₃N₄ and HfO₂), by up to 3% with a higher cutoff and finer grids (9 centres), and by under 1% when relaxed further (10). In the first two of those tests, weaker couplings changed by up to 11% and 6%. All of those were at the Γ point. For five more centres in smaller cells of InGaZnO₄, In₂O₃ and ZnO, three of them at a mean-value point, the higher cutoff and finer grids changed none by over 4%. In narrower gaps the spin reaches further, and the errors are larger: for Se⁺ in Si, in PBEsol, 512 sites on a mesh changed the nearest Si's coupling by about 20%, and a weaker one by over a factor of two. Each PAW file was tested on a few small radicals or free ions, against all-electron X2C in PySCF in the same functional, with the coupling's operator by our own code. Each isotope below has VASP's error in a for the worst test with s-like spin, and for the worst with pure p or d spin, whose a comes from polarisation alone, where there was such a test. Those errors are percentages of the all-electron HSE06 value, and a positive one lies on the side away from zero. With p or d spin, much of r²SCAN's and PBEsol's difference from HSE06 in a is this error in the core's treatment, so b and the atoms' spins compare the functionals more fairly. The field gradients weren't tested in that way. Quadrupole couplings of B, Zn, Ga, Ge and In may be somewhat off. Searching 61 defects again, with three times the random moves, found a lower state at 7 of their 183 stable charges (4%).", "definitions": "Couplings are for H = S·A·I, with the state's whole spin S, and include the sign of the isotope's magnetic moment. The isotropic part a is the contact term. The axial part b is half of the dipolar principal value of largest size, so an axial tensor has a + 2b along its axis and a − b across it. At g = 2, 28.0 MHz splits a line by 1 mT. Vzz is the electric field gradient's principal value of largest size, and η is |Vxx − Vyy|/|Vzz|. In the methods other than HSE06, b and Vzz are from the principal values whose axes lie nearest to HSE06's. An atom's spin is the net spin, in electrons, of all the space that is nearer to it than to any other atom, so a vacancy's is shared among its neighbours. The parts by angular momentum are those within its PAW sphere, which misses much of a diffuse orbital and can take in some of a neighbour's. Places are in Å from the defect's middle. They and the axes are in the Cartesian frame of the primitive cell below. A small v is a vacancy.", "notes": ["In the search this charge was never the lowest, at any Fermi level in the gap, so it would be seen only out of equilibrium, as after light or irradiation.", "In the search for starts this host's cell held electrons even around isovalent Zr, so a weakly held electron may be partly the host's own."], "structure_in_HSE06": {"in_words": "One Mg lies 0.31 Å from a 7-fold site of Hf, with 6 O at 2.05 to 2.27 Å. A 3-fold site of O is empty, 2.33 Å from the Mg.", "atoms_as_element_x_y_z_spin": ["Mg 0.50 0.98 0.38 0.00", "O 1.66 2.11 1.65 0.00", "O -0.99 1.70 1.61 0.02", "O 1.52 2.18 -0.97 0.00", "O 1.89 -0.37 -0.46 0.01", "O -1.20 -2.98 -0.91 0.00", "O 0.93 -0.35 2.13 0.83", "O -1.19 1.68 -0.97 0.00", "Hf 0.10 -2.06 -2.37 0.00", "Hf -2.45 -2.04 0.44 0.00", "O -3.01 -0.32 -0.41 0.00", "O -1.61 -0.96 2.03 0.03", "O -1.65 -0.98 -2.90 0.00", "O 1.37 -2.98 -0.98 0.00"]}, "spin_on_all_atoms_by_element": {"HSE06": {"Hf": -0.03, "Mg": 0.0, "O": 1.03}, "DD-PBE0": {"Hf": -0.03, "Mg": 0.0, "O": 1.03}, "r²SCAN": {"Hf": -0.03, "Mg": 0.0, "O": 1.03}, "PBEsol": {"Hf": -0.03, "Mg": 0.0, "O": 1.03}}, "isotopes": {"²⁵Mg": {"I": "5/2", "γ/2π_MHz/T": -2.608, "Q_barn": 0.199, "natural_abundance_percent": 10.0, "tests_on_radicals": {"with s-like spin": {"all_electron_a_in_HSE06_MHz": -177, "VASP's_error_percent": {"HSE06": 0, "r²SCAN": -6, "PBEsol": 0}}, "VASP's_error_in_b_in_HSE06_percent": 1}}, "¹⁷O": {"I": "5/2", "γ/2π_MHz/T": -5.774, "Q_barn": -0.0256, "natural_abundance_percent": 0.038, "tests_on_radicals": {"with s-like spin": {"all_electron_a_in_HSE06_MHz": -275, "VASP's_error_percent": {"HSE06": 3, "r²SCAN": 15, "PBEsol": 6}}, "with pure p spin": {"all_electron_a_in_HSE06_MHz": -58.8, "VASP's_error_percent": {"HSE06": 5, "r²SCAN": 69, "PBEsol": 19}}, "VASP's_error_in_b_in_HSE06_percent": 2}}, "¹⁷⁷Hf": {"I": "7/2", "γ/2π_MHz/T": 1.728, "Q_barn": 3.37, "natural_abundance_percent": 18.6, "tests_on_radicals": {"with pure d spin": "none", "with s-like spin": {"all_electron_a_in_HSE06_MHz": 511, "VASP's_error_percent": {"HSE06": 10, "r²SCAN": 10, "PBEsol": 12}}, "VASP's_error_in_b_in_HSE06_percent": -7}}}, "about_the_shells": "No symmetry was imposed on the runs. The approximate point group has those of the crystal's operations that keep the nearby atoms within 0.07 Å (0.2 Å in a flexible network, if its bonds match), and the main spins and their couplings within 15%, in HSE06 or on a mesh if one was run. Spins and tensors are averaged over it, since the supercell and its k-point often have less symmetry than the defect. Where they split like nuclei by more than that, the group found is too low. A shell is the nuclei of one element that lie about as far from the defect's middle and whose principal values match within about 5% of the largest, by symmetry or by chance. Its values are their mean, and its place, neighbours and axis are those of one of them. Only the defect's own atoms, those with the most spin and the most strongly coupled are given, and none that lies nearly as close to the defect's image in the next cell. The values are for one frozen structure, whose spin can be gathered on fewer atoms than ESR finds. A real centre that hops or tunnels between like distortions shows their average, and one on another of the host's sites may differ.", "approximate_point_group": "C1", "shells": [{"nucleus": "²⁵Mg", "count": 1, "role": "the defect's own", "place_Å": "0.50 0.98 0.38", "from_the_nearest_atom_with_the_most_spin_Å": 2.24, "neighbours": "6 O at 2.05 to 2.27 Å", "spin_on_each_atom": {"HSE06": -0.003, "DD-PBE0": -0.003, "r²SCAN": -0.004, "PBEsol": -0.003}, "spin_in_its_sphere_in_HSE06": {"s": -0.001, "p": -0.001}, "isotropic_a_MHz": {"HSE06": 1.57, "DD-PBE0": 1.57, "r²SCAN": 1.55, "PBEsol": 1.58}, "axial_b_MHz": {"HSE06": -0.27, "DD-PBE0": -0.27, "r²SCAN": -0.23, "PBEsol": -0.2}, "principal_values_in_HSE06_MHz": [1.87, 1.82, 1.03], "axis_of_b_in_HSE06": "0.23 -0.57 0.79", "quadrupole_coupling_eQVzz/h_MHz": {"HSE06": -9.34, "DD-PBE0": -9.24, "r²SCAN": -8.96, "PBEsol": -8.16}, "η_in_HSE06": 0.52}, {"nucleus": "¹⁷O", "count": 1, "role": "the one with the most spin in HSE06", "place_Å": "0.93 -0.35 2.13", "neighbours": "2 Hf at 2.14 to 2.24 Å and 1 Mg at 2.24 Å", "spin_on_each_atom": {"HSE06": 0.834, "DD-PBE0": 0.815, "r²SCAN": 0.753, "PBEsol": 0.6}, "spin_in_its_sphere_in_HSE06": {"s": 0.012, "p": 0.672}, "isotropic_a_MHz": {"HSE06": -47.7, "DD-PBE0": -44.6, "r²SCAN": -92.1, "PBEsol": -24.1}, "core's_part_of_a_in_HSE06_MHz": 106, "axial_b_MHz": {"HSE06": -125, "DD-PBE0": -123, "r²SCAN": -114, "PBEsol": -89.2}, "principal_values_in_HSE06_MHz": [-297, 77.8, 76.4], "axis_of_b_in_HSE06": "0.77 -0.55 -0.31", "quadrupole_coupling_eQVzz/h_MHz": {"HSE06": -14.2, "DD-PBE0": -13.9, "r²SCAN": -12.7, "PBEsol": -9.36}, "η_in_HSE06": 0.1}, {"nucleus": "¹⁷O", "count": 1, "place_Å": "3.43 -0.93 2.10", "from_the_nearest_atom_with_the_most_spin_Å": 2.56, "neighbours": "3 Hf at 2.04 to 2.23 Å", "spin_on_each_atom": {"HSE06": 0.082, "DD-PBE0": 0.089, "r²SCAN": 0.105, "PBEsol": 0.128}, "spin_in_its_sphere_in_HSE06": {"s": 0.003, "p": 0.074}, "isotropic_a_MHz": {"HSE06": -15.3, "DD-PBE0": -14.3, "r²SCAN": -19.7, "PBEsol": -9.91}, "core's_part_of_a_in_HSE06_MHz": 12.1, "axial_b_MHz": {"HSE06": -14.5, "DD-PBE0": -15.5, "r²SCAN": -17.8, "PBEsol": -20.1}, "principal_values_in_HSE06_MHz": [-44.2, -0.93, -0.69], "axis_of_b_in_HSE06": "1.00 0.02 -0.04", "quadrupole_coupling_eQVzz/h_MHz": {"HSE06": 2.09, "DD-PBE0": 2.06, "r²SCAN": 1.97, "PBEsol": 1.85}, "η_in_HSE06": 0.74}, {"nucleus": "¹⁷⁷Hf", "count": 1, "place_Å": "-0.04 -2.10 2.89", "from_the_nearest_atom_with_the_most_spin_Å": 2.14, "neighbours": "7 O at 2.09 to 2.21 Å", "spin_on_each_atom": {"HSE06": -0.011, "DD-PBE0": -0.011, "r²SCAN": -0.013, "PBEsol": -0.01}, "spin_in_its_sphere_in_HSE06": {"s": -0.001, "p": -0.001, "d": -0.011}, "isotropic_a_MHz": {"HSE06": -20.9, "DD-PBE0": -20.2, "r²SCAN": -20.6, "PBEsol": -16.1}, "axial_b_MHz": {"HSE06": -0.82, "DD-PBE0": -0.79, "r²SCAN": -0.8, "PBEsol": -0.58}, "principal_values_in_HSE06_MHz": [-22.5, -20.2, -19.9], "axis_of_b_in_HSE06": "0.60 0.73 -0.34"}, {"nucleus": "¹⁷⁷Hf", "count": 1, "place_Å": "2.69 0.79 2.91", "from_the_nearest_atom_with_the_most_spin_Å": 2.24, "neighbours": "7 O at 2.04 to 2.24 Å", "spin_on_each_atom": {"HSE06": -0.011, "DD-PBE0": -0.011, "r²SCAN": -0.012, "PBEsol": -0.009}, "spin_in_its_sphere_in_HSE06": {"p": -0.001, "d": -0.011}, "isotropic_a_MHz": {"HSE06": -15.7, "DD-PBE0": -15.4, "r²SCAN": -15.7, "PBEsol": -12.8}, "axial_b_MHz": {"HSE06": -0.59, "DD-PBE0": -0.56, "r²SCAN": -0.54, "PBEsol": -0.42}, "principal_values_in_HSE06_MHz": [-16.9, -15.6, -14.5]}, {"nucleus": "¹⁷O", "count": 1, "place_Å": "-1.61 -0.96 2.03", "from_the_nearest_atom_with_the_most_spin_Å": 2.62, "neighbours": "3 Hf at 2.09 to 2.12 Å", "spin_on_each_atom": {"HSE06": 0.028, "DD-PBE0": 0.03, "r²SCAN": 0.038, "PBEsol": 0.049}, "spin_in_its_sphere_in_HSE06": {"s": 0.001, "p": 0.025}, "isotropic_a_MHz": {"HSE06": -5.47, "DD-PBE0": -5.18, "r²SCAN": -7.0, "PBEsol": -3.72}, "core's_part_of_a_in_HSE06_MHz": 4.17, "axial_b_MHz": {"HSE06": -5.34, "DD-PBE0": -5.69, "r²SCAN": -6.85, "PBEsol": -8.03}, "principal_values_in_HSE06_MHz": [-16.2, -0.23, -0.02], "axis_of_b_in_HSE06": "0.91 0.42 0.03", "quadrupole_coupling_eQVzz/h_MHz": {"HSE06": 1.14, "DD-PBE0": 1.12, "r²SCAN": 1.11, "PBEsol": 1.08}, "η_in_HSE06": 0.46}, {"nucleus": "¹⁷O", "count": 1, "place_Å": "1.54 -2.91 1.58", "from_the_nearest_atom_with_the_most_spin_Å": 2.69, "neighbours": "4 Hf at 2.14 to 2.21 Å", "spin_on_each_atom": {"HSE06": 0.023, "DD-PBE0": 0.024, "r²SCAN": 0.025, "PBEsol": 0.026}, "spin_in_its_sphere_in_HSE06": {"s": 0.001, "p": 0.022}, "isotropic_a_MHz": {"HSE06": -4.43, "DD-PBE0": -3.9, "r²SCAN": -4.35, "PBEsol": -0.88}, "core's_part_of_a_in_HSE06_MHz": 3.55, "axial_b_MHz": {"HSE06": -4.61, "DD-PBE0": -4.71, "r²SCAN": -4.95, "PBEsol": -4.64}, "principal_values_in_HSE06_MHz": [-13.6, 0.2, 0.16], "axis_of_b_in_HSE06": "-0.26 0.96 0.12", "quadrupole_coupling_eQVzz/h_MHz": {"HSE06": -1.76, "DD-PBE0": -1.77, "r²SCAN": -1.82, "PBEsol": -1.72}, "η_in_HSE06": 0.39}, {"nucleus": "¹⁷O", "count": 1, "place_Å": "-0.99 1.70 1.61", "from_the_nearest_atom_with_the_most_spin_Å": 2.86, "neighbours": "1 Mg at 2.06 Å and 3 Hf at 2.10 to 2.21 Å", "spin_on_each_atom": {"HSE06": 0.018, "DD-PBE0": 0.02, "r²SCAN": 0.026, "PBEsol": 0.032}, "spin_in_its_sphere_in_HSE06": {"s": 0.001, "p": 0.017}, "isotropic_a_MHz": {"HSE06": -3.56, "DD-PBE0": -3.33, "r²SCAN": -4.74, "PBEsol": -2.34}, "core's_part_of_a_in_HSE06_MHz": 2.73, "axial_b_MHz": {"HSE06": -3.56, "DD-PBE0": -3.77, "r²SCAN": -4.69, "PBEsol": -5.21}, "principal_values_in_HSE06_MHz": [-10.7, 0.04, -0.03], "axis_of_b_in_HSE06": "0.70 -0.69 0.21", "quadrupole_coupling_eQVzz/h_MHz": {"HSE06": 1.25, "DD-PBE0": 1.25, "r²SCAN": 1.27, "PBEsol": 1.2}, "η_in_HSE06": 0.94}], "agreement_between_methods": {"about": "Each is against HSE06. The overlap is 1 − Σ|s − s′|/Σ(|s| + |s′|) over all atoms, and is 1 where their spins are the same. The counts and the mean are over the shells above that have a principal value of 5 MHz or more in HSE06, and the mean is of the changes' sizes, in the principal value whose axis lies nearest to that of HSE06's largest. DD-PBE0 has nearly HSE06's share of exact exchange in this host, so their agreement is little test.", "DD-PBE0": {"overlap_of_the_atoms'_spins": 0.98, "shells_with_the_same_sign_of_a": "7 of 7", "same_strongest_shell": true, "mean_change_in_the_largest_principal_value_percent": 2}, "r²SCAN": {"overlap_of_the_atoms'_spins": 0.92, "shells_with_the_same_sign_of_a": "7 of 7", "same_strongest_shell": true, "mean_change_in_the_largest_principal_value_percent": 14}, "PBEsol": {"overlap_of_the_atoms'_spins": 0.78, "shells_with_the_same_sign_of_a": "7 of 7", "same_strongest_shell": true, "mean_change_in_the_largest_principal_value_percent": 22}}, "host_crystal": {"space_group": "Pca2_1", "primitive_cell_Å": ["0.0000 5.0301 0.0000", "0.0000 0.0000 5.0588", "5.2461 0.0000 0.0000"], "supercell_matrix": [[-2, 1, -1], [1, -2, -1], [-1, -2, 1]], "nearest_image_Å": 12.4}, "run_times": ["a rough start in PBEsol or PBEsol+U, an HSE06 relaxation, and the couplings in HSE06 and then in the three other methods, in VASP (143 atoms): 5,918 s on 16 vCPUs (AMD EPYC)."]}